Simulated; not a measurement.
{"formula": "CrTeI", "space_group": "Pmmn", "property": "band gap", "method": {"name": "HSE06, without phonons or spin–orbit coupling", "program": "dft", "known_error": "In our tests HSE06 left no gap in two magnets that are measured to have one of about 1 eV or more."}, "notes": ["The calculation keeps the crystal's symmetry, so it could miss a gap that needs orbitals or charges to order, or atoms to pair.", "The remaining notes are on the crystal's structure and ground state.", "Without a U, r²SCAN+rVV10 can turn an insulating oxide or halide with moments into a metal.", "r²SCAN+rVV10 can give a metal moments that are too large, or that the real one lacks, and can choose the wrong order.", "r²SCAN's large moments on Cr made several metals' volumes over 5% too large in our tests."], "caution": "The crystal's structure or ground state is in some doubt; see the notes after the results.", "structure": {"origin_choice": 2, "cell": {"a": 3.92, "b": 5.46, "c": 8.436}, "sites": [["Cr", "2a", 0.25, 0.25, 0.1378], ["Te", "2b", 0.25, 0.75, 0.0865], ["I", "2b", 0.25, 0.75, 0.6371]], "relaxed_in": "r²SCAN+rVV10", "starting_structure": "a calculated one, made by putting other elements into a structure from the Materials Project or the Crystallography Open Database and relaxing it with the learned potential PET-OMat"}, "values": {"band_gap_eV": 0.0}, "ground_state": {"method": "r²SCAN+rVV10", "program": "dft", "energy_above_hull_meV_per_atom": 15, "band_gap_eV": 0.0, "band_gap_with_spin_orbit_eV": 0.0, "magnetic_order": "ferromagnetic", "kind_of_order_is_decided_in_this_method": false}, "notes_on_the_results": {"notes": ["The bands touch, cross or nearly do, so any gap is under 0.05 eV.", "The band edges aren't followed once the gap has closed, so how far the bands overlap or have crossed is unknown.", "It isn't counted as a half-metal in HSE06: the minority spin has a gap of 1.97 eV, but the Fermi level lies at or beyond its lower edge.", "The remaining notes are on the crystal's structure and ground state.", "The crystal lies 15 meV per atom above another structure of this formula, one from our own calculations in space group F-43m.", "The magnetic order is undecided, since the lowest states are too close to rank with confidence.", "Spin–orbit coupling takes the ground state's density of states at the Fermi level from 0.15 to 0.20 per eV per atom."]}, "run_times": {"this_property": ["HSE06 single point with band energies, 2 runs (6 atoms, 108 k-points, bands at 7 k-points, spin-polarised): 3.2 to 4.5 min each on 16 vCPUs (AMD EPYC).", "PBEsol+U single point, 2 runs (6 atoms, 18 k-points, spin-polarised): 4 to 7 s each on 4 vCPUs.", "PBEsol+U search for the lowest filling of the orbitals (6 atoms, 18 k-points, spin-polarised, light settings): 9 s on 4 vCPUs (Intel Xeon Platinum 8175M).", "Together these used 2.1 vCPU-hours."]}}